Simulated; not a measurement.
{"formula": "Ba6As3O", "space_group": "Cmc2_1", "property": "electric field gradients and quadrupole couplings", "method": {"name": "r²SCAN+rVV10", "program": "dft", "known_error": "In our tests on 74 crystals, none a known magnet or with a U, 83 quadrupole couplings lay typically 10% from the measured ones, but small ones can be far off, and in four salts with nearly degenerate d orbitals Fe's Mössbauer splittings were mostly 1.6 to 3 times too large."}, "notes": ["The gradients are for atoms at rest. Vzz is the tensor's principal value of largest size. A coupling is the size of eQVzz/h, for the isotope's tabulated quadrupole moment Q (Stone, IAEA, INDC(NDS)-0833, 2021). A site's number counts its element's sites in the structure's order.", "The gradients are those of the magnetic state, whose order, uneven filling of the orbitals or slight distortion can give a site a gradient or an asymmetry that the structure's symmetry forbids. Where it makes a site's atoms differ, the largest is given. An NQR line leaves out the hyperfine field of that order, which would split it.", "The remaining notes are on the crystal's structure and ground state.", "r²SCAN+rVV10 can give a metal moments that are too large, or that the real one lacks, and can choose the wrong order."], "caution": "Some of these results are doubtful; see the notes after them.", "values": {"sites": {"Ba1": {"Vzz_1e21_V_per_m2": 8.82, "asymmetry": 0.7, "isotope": "137Ba", "quadrupole_coupling_size_MHz": 50.3, "highest_NQR_line_MHz": 27.2}, "Ba2": {"Vzz_1e21_V_per_m2": -17.5, "asymmetry": 0.29, "isotope": "137Ba", "quadrupole_coupling_size_MHz": 100.0, "highest_NQR_line_MHz": 50.7}, "Ba3": {"Vzz_1e21_V_per_m2": -11.7, "asymmetry": 0.75, "isotope": "137Ba", "quadrupole_coupling_size_MHz": 66.9, "highest_NQR_line_MHz": 36.5}, "Ba4": {"Vzz_1e21_V_per_m2": 6.55, "asymmetry": 0.5, "isotope": "137Ba", "quadrupole_coupling_size_MHz": 37.4, "highest_NQR_line_MHz": 19.4}, "As1": {"Vzz_1e21_V_per_m2": 4.36, "asymmetry": 0.91, "Vzz_axis": "along a", "isotope": "75As", "quadrupole_coupling_size_MHz": 32.8, "highest_NQR_line_MHz": 18.5}, "As2": {"Vzz_1e21_V_per_m2": -4.31, "asymmetry": 0.76, "Vzz_axis": "at 47° to its shortest bond (to Ba)", "isotope": "75As", "quadrupole_coupling_size_MHz": 32.4, "highest_NQR_line_MHz": 17.7}, "O": {"Vzz_1e21_V_per_m2": -0.85, "asymmetry": 0.01, "isotope": "17O", "quadrupole_coupling_size_MHz": 0.524, "highest_NQR_line_MHz": 0.157}}}, "structure": {"cell": {"a": 12.676, "b": 15.778, "c": 7.624}, "sites": [["Ba", "4a", 0, 0.0394, 0], ["Ba", "4a", 0, 0.2118, 0.4726], ["Ba", "8b", 0.1502, 0.2598, 0.9932], ["Ba", "8b", 0.1534, 0.4836, 0.4587], ["As", "4a", 0, 0.3788, 0.7374], ["As", "8b", 0.1811, 0.1049, 0.69], ["O", "4a", 0, 0.1807, 0.1399]], "relaxed_in": "r²SCAN+rVV10", "starting_structure": "a calculated one from the Alexandria database"}, "ground_state": {"method": "r²SCAN+rVV10", "program": "dft", "energy_above_hull_meV_per_atom": 73, "magnetic_order": "ferromagnetic", "kind_of_order_is_decided_in_this_method": false}, "notes_on_the_results": {"notes": ["By Löwdin's projections, As1's p orbital along the axis of Vzz holds 1.33 electrons, and the two across it 1.35 each on average; As2's p orbital along the axis of Vzz holds 1.36 electrons, and the two across it 1.35 each on average. These counts move charge from anions to cations, so they compare only between sites with like neighbours, and to about 0.03 electron. In our tests an imbalance of under 0.2 electron followed the gradient poorly.", "At Ba1, Ba2, Ba3, Ba4 and O, a coarser mesh of k-points may change the gradient by up to a quarter, or by 0.04 × 10²¹ V/m² where it is small.", "Where the asymmetry is near 1, Vzz's sign and axis say little.", "The remaining notes are on the crystal's structure and ground state.", "The magnetic order is undecided, since no order with opposed spins was tried."]}, "run_times": {"this_property": ["r²SCAN+rVV10 single point with electric field gradients, 2 runs (20 atoms, spin-polarised): 2.4 min (120 k-points) and 5.2 min (250 k-points) on 16 vCPUs (AMD EPYC).", "r²SCAN+rVV10 single point (20 atoms, 120 k-points, spin-polarised): 3.1 min on 16 vCPUs (AMD EPYC).", "Together these used 2.9 vCPU-hours."]}}